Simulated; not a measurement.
{"formula": "Rb2CoBeH6", "space_group": "P-3m1", "property": "relaxed structure and formation energy", "method": {"name": "r²SCAN", "program": "dft", "known_error": "On magnetic metals in our tests, it missed measured formation enthalpies by 0.08 eV per atom and volumes by 2% on average. Its competing phases and elements may have used any of our builds. Put on one zero, their energies agreed within 0.13 meV per atom in nine of ten, but about one magnetic run in fifty ended in another state."}, "notes": ["A learned potential took the relaxation's first steps, and DFT finished it. No distortion of lower symmetry was looked for, except any that an order of spins or orbitals brings, so the crystal may be unstable against one.", "The hull is built from a list of measured and predicted phases of these elements, in the same method. Most of those were relaxed by a learned potential and then loosely by DFT, which in a few left the potential's cell as it was.", "In our tests the cohesive energies of 22 transition metals missed by 0.4 eV per atom on average, and a compound carries its elements' errors in proportion.", "The states at the Fermi level are averaged over about 0.1 eV.", "The formation energy leaves out zero-point energy, which matters with so much hydrogen.", "Our list of phases has no other structure of this formula, so none was compared.", "r²SCAN can give a metal moments that are too large, or that the real one lacks, and can choose the wrong order."], "structure": {"cell": {"a": 5.873, "c": 4.235}, "sites": [["Rb", "2d", "1/3", "2/3", 0.2542], ["Co", "1a", 0, 0, 0], ["Be", "1b", 0, 0, 0.5], ["H", "6i", 0.1237, 0.8763, 0.7603]], "relaxed_in": "r²SCAN", "before_relaxation": {"source": "a guess, made by putting other elements into another crystal's structure, and relaxing or resizing it with learned potentials", "space_group": "P-3m1", "cell": {"a": 5.939, "c": 4.246}, "sites": [["Rb", "2d", "1/3", "2/3", 0.2544], ["Co", "1a", 0, 0, 0], ["Be", "1b", 0, 0, 0.5], ["H", "6i", 0.1219, 0.8781, 0.7585]]}}, "values": {"formation_energy_eV_per_atom": -0.272, "energy_above_hull_meV_per_atom": 0, "cohesive_energy_eV_per_atom": 2.68, "band_gap_eV": 0.0, "states_at_fermi_level_per_eV_per_atom": 0.17, "unenhanced_sommerfeld_coefficient_mJ_per_K2_per_mol_of_atoms": 0.4, "density_g_per_cm3": 3.22, "volume_Å3_per_atom": 12.65, "magnetic_order": "ferromagnetic", "kind_of_order_is_decided_in_this_method": true, "net_moment_μB_per_formula_unit": 1.0, "dimensions_of_bonding": 3, "is_polar": false, "nearest_neighbours_Å": {"Co–H": 1.62, "Be–H": 1.67, "Rb–H": 2.97}, "neighbours": {"Rb": "12 H (6 at 2.97, 3 at 2.99 and 3 at 3.02 Å) [distorted RbH₁₂ anticuboctahedron]", "Co": "6 H at 1.62 Å [CoH₆ octahedron, angles 85 to 95°]", "Be": "6 H at 1.67 Å [BeH₆ octahedron, angles 81 to 99°]", "H": "1 Co at 1.62 Å, 1 Be at 1.67 Å and 4 Rb (2 at 2.97, 1 at 2.99 and 1 at 3.02 Å)"}, "shortest_distances_of_other_pairs_Å": {"Co–Be": 2.12, "Rb–Be": 3.55, "Rb–Co": 3.56, "Rb–Rb": 3.98}, "lowest_mixture_of_other_formulas": [{"formula": "RbBeH3", "space_group": "P2_1/c", "share_of_atoms": 0.5, "formation_energy_eV_per_atom": -0.318, "structure_is_by_analogy": true}, {"formula": "Rb3Co2H9", "space_group": "R3m", "share_of_atoms": 0.467, "formation_energy_eV_per_atom": -0.221, "structure_is_from": "our own calculations"}, {"formula": "Co", "share_of_atoms": 0.033}], "energy_above_that_mixture_meV_per_atom": -10}, "notes_on_the_results": {"notes": ["Through its 6 H, Co shares faces with 2 Be. Through its 6 H, Be shares faces with 2 Co. That count leaves out Rb.", "The formation energy is relative to bcc Rb, ferromagnetic fcc Co (lower in r²SCAN than its usual form), hcp Be and H₂ molecules.", "The relaxed crystal is itself among the listed phases, one built by analogy with a form of Rb₂LiCoH₆.", "Its electrons could fill whole bands, but these overlap the next by at least 1.82 eV."]}, "run_times": {"relaxation_and_ground_state": ["The learned potential PET-OMat, first guess at the structure, which DFT may not use (10 atoms): 13 s on 4 vCPUs (Intel Xeon).", "r²SCAN single point, 5 runs (10 atoms): from 8 s (72 k-points, spin-polarised) to 19 s (576 k-points, spin-polarised, light settings) on 4 vCPUs (Intel Xeon), summing to 69 s.", "r²SCAN single point, 7 runs (spin-polarised): from 3 s (20 atoms, 240 k-points, light settings) to 18 s (20 atoms, 576 k-points) on 16 vCPUs, summing to 78 s.", "r²SCAN relaxation (10 atoms, 432 k-points, spin-polarised, 6 steps): 10 s on 16 vCPUs (Intel Xeon).", "r²SCAN single point with band energies, 2 runs (10 atoms, 1,152 k-points, spin-polarised): 5 s (bands at 9 k-points) and 8 s (bands at 202 k-points) on 16 vCPUs (AMD EPYC).", "Together these used 32 vCPU-minutes."]}}